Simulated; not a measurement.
{"formula": "Ba2Ge2Bi", "space_group": "P4/mbm", "property": "plasma frequency and Fermi velocity", "method": {"name": "r²SCAN+rVV10", "program": "The DFT code and BoltzTraP2 26.3.1", "known_error": "In our tests on 28 metals, its plasma frequencies missed the measured ones by 13% in the median and were mostly too high, most of all in the magnets Fe and FeSn, at 1.7 and 2.6 times the measured."}, "notes": ["BoltzTraP2 interpolated the bands from 448 irreducible k-points. The sums over the Fermi surface are at 300 K, without spin–orbit coupling. The plasma frequency is Drude's, unscreened. All electrons are taken to have one mean free path λ, which isn't calculated. Correlations that make electrons heavier are left out."], "values": {"plasma_frequency_eV": 2.9, "rms_fermi_velocity_1e5_m_per_s": 5.5, "resistivity_times_mean_free_path_1e-16_ohm_m2": 34.2, "lowest_plasma_frequency_eV": 2.76, "highest_plasma_frequency_eV": 3.17, "resistivity_times_mean_free_path_along_best_axis_1e-16_ohm_m2": 24.4, "resistivity_times_mean_free_path_along_worst_axis_1e-16_ohm_m2": 42.7}, "structure": {"cell": {"a": 8.032, "c": 4.94}, "sites": [["Ba", "4g", 0.1822, 0.6822, 0], ["Ge", "4h", 0.39, 0.89, 0.5], ["Bi", "2b", 0, 0, 0.5]], "relaxed_in": "r²SCAN+rVV10", "starting_structure": "a calculated one from the Alexandria database"}, "ground_state": {"method": "r²SCAN+rVV10", "program": "dft", "energy_above_hull_meV_per_atom": 114, "magnetic_order": "none"}, "notes_on_the_results": {"notes": ["The plasma frequency is 2.76 eV in the ab plane and 3.17 along c, with a root mean square of 2.90. On their own k-mesh, these sums have 0.34 states per eV and atom at the Fermi level.", "The resistivity times λ is 42.7 × 10⁻¹⁶ Ω m² in the ab plane and 24.4 along c, with a harmonic mean of 34.2."]}, "run_times": {"this_property": ["r²SCAN+rVV10 single point with band energies, 7 runs (10 atoms, 144 k-points): from 11 s (bands at 175 k-points) to 34 s (bands at 320 k-points) on 16 vCPUs (Intel Xeon), summing to 2.5 min.", "BoltzTraP2, band interpolation and Boltzmann transport, 4 runs (10 atoms, 7 bands): from 4 s (36 irreducible k-points) to 7 s (448 irreducible k-points) on 4 vCPUs (AMD EPYC), summing to 22 s.", "Together these used 42 vCPU-minutes."]}}